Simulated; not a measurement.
{"formula": "C7H5Br2NS", "space_group": "P2_1/c", "property": "band gap", "method": {"name": "HSE06, without phonons or spin–orbit coupling, but for the values that name the coupling", "program": "dft", "known_error": ""}, "values": {"band_gap_eV": 3.82, "gap_type": "direct", "valence_top_at": "Γ", "conduction_bottom_at": "Γ", "least_direct_gap_eV": 3.82, "band_gap_with_spin_orbit_eV": 3.81}, "structure": {"cell": {"a": 7.847, "b": 7.905, "c": 14.184, "beta": 99.6}, "sites": [["C", "4e", 0.0211, 0.08, 0.364], ["C", "4e", 0.0477, 0.2086, 0.0211], ["C", "4e", 0.1137, 0.7491, 0.0294], ["C", "4e", 0.1309, 0.6463, 0.111], ["C", "4e", 0.1831, 0.1188, 0.4145], ["C", "4e", 0.1953, 0.2274, 0.4921], ["C", "4e", 0.3989, 0.7318, 0.2064], ["H", "4e", 0.0568, 0.129, 0.0839], ["H", "4e", 0.2974, 0.0666, 0.392], ["H", "4e", 0.3211, 0.2396, 0.0314], ["H", "4e", 0.3215, 0.0132, 0.6872], ["H", "4e", 0.3548, 0.6396, 0.6884], ["N", "4e", 0.2919, 0.6104, 0.1676], ["S", "4e", 0.4151, 0.2014, 0.2218], ["Br", "4e", -0.0043, 0.0665, 0.7424], ["Br", "4e", 0.3112, 0.6766, 0.4799]], "relaxed_in": "r²SCAN+rVV10", "starting_structure": "a measured one from the Crystallography Open Database"}, "ground_state": {"method": "r²SCAN+rVV10", "program": "dft", "energy_above_hull_meV_per_atom": 305, "band_gap_eV": 2.96, "magnetic_order": "none"}, "notes_on_the_results": {"notes": ["The gap with spin–orbit coupling is HSE06's, less the 0.01 eV that the coupling takes from the gap in r²SCAN on this structure.", "The remaining notes are on the crystal's structure and ground state.", "Its volume ends 6% smaller than in the measured structure from which it began. The calculation leaves out thermal and zero-point expansion."]}, "run_times": {"this_property": ["HSE06 single point with band energies (64 atoms, 12 k-points, bands at 7 k-points): 52 s on 32 vCPUs (Intel Xeon).", "r²SCAN single point, 2 runs (64 atoms): 6 s (12 k-points) and 14 s (48 k-points) on 16 vCPUs (AMD EPYC).", "r²SCAN single point with band energies, 2 runs (64 atoms, 12 k-points): 24 s (bands at 60 k-points) and 24 s (bands at 23 k-points) on 16 vCPUs.", "r²SCAN+SOC single point with band energies (64 atoms, 12 k-points, with a search for the band edges over many further k-points): 19 s on 16 vCPUs (AMD EPYC).", "Together these used 51 vCPU-minutes.", "Of these, the runs added for a study of the band edges with spin–orbit coupling (methods run: r²SCAN, r²SCAN+SOC) used 23 vCPU-minutes.", "A calculation may also rest on runs that weren't added for it."]}}